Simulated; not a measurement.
{"formula": "K2HgIn2I6", "space_group": "P-1", "property": "electric field gradients and quadrupole couplings", "method": {"name": "r²SCAN+rVV10", "program": "dft", "known_error": "These runs use's own PAW data, which differ from the ground state's."}, "notes": ["The gradients are for atoms at rest. Vzz is the tensor's principal value of largest size. A coupling is the size of eQVzz/h, for the isotope's tabulated quadrupole moment Q (Stone, IAEA, INDC(NDS)-0833, 2021). A site's number counts its element's sites in the structure's order.", "Spin–orbit coupling is left out, which can move the gradients at and beside Hg, In and I. In our tests it moved some heavy elements' by next to nothing, and Bi's in Bi₂Se₃ by over half.", "We haven't compared a gradient at Hg with measurement, so the known error doesn't cover it.", "The remaining notes are on the crystal's structure and ground state.", "The gap of a halide in r²SCAN+rVV10 is typically 25 to 35% too narrow, by our tests."], "values": {"sites": {"K": {"Vzz_1e21_V_per_m2": 0.96, "asymmetry": 0.34, "isotope": "39K", "quadrupole_coupling_size_MHz": 1.4, "highest_NQR_line_MHz": 0.714}, "Hg": {"Vzz_1e21_V_per_m2": -74.3, "asymmetry": 0.38, "Vzz_axis": "towards a neighbouring In", "isotope": "201Hg", "quadrupole_coupling_size_MHz": 696, "highest_NQR_line_MHz": 356}, "In": {"Vzz_1e21_V_per_m2": -15.7, "asymmetry": 0.21, "isotope": "115In", "quadrupole_coupling_size_MHz": 293, "highest_NQR_line_MHz": 48.6}, "I1": {"Vzz_1e21_V_per_m2": 38.8, "asymmetry": 0.04, "isotope": "127I", "quadrupole_coupling_size_MHz": 645, "highest_NQR_line_MHz": 193}, "I2": {"Vzz_1e21_V_per_m2": 43.3, "asymmetry": 0.01, "isotope": "127I", "quadrupole_coupling_size_MHz": 721, "highest_NQR_line_MHz": 216}, "I3": {"Vzz_1e21_V_per_m2": 39.3, "asymmetry": 0.19, "isotope": "127I", "quadrupole_coupling_size_MHz": 654, "highest_NQR_line_MHz": 195}}}, "structure": {"cell": {"a": 6.636, "b": 8.805, "c": 9.709, "alpha": 94.93, "beta": 106.59, "gamma": 111.35}, "sites": [["K", "2i", 0.2273, 0.3385, 0.669], ["Hg", "1a", 0, 0, 0], ["In", "2i", 0.1145, 0.8109, 0.8289], ["I", "2i", 0.2076, 0.5091, 0.344], ["I", "2i", 0.2972, 0.9542, 0.6193], ["I", "2i", 0.4601, 0.7012, 0.9629]], "relaxed_in": "r²SCAN+rVV10", "starting_structure": "a calculated one from the Alexandria database"}, "ground_state": {"method": "r²SCAN+rVV10", "program": "dft", "energy_above_hull_meV_per_atom": 48, "magnetic_order": "none"}, "run_times": {"this_property": ["r²SCAN+rVV10 single point with electric field gradients (11 atoms, 96 k-points): 39 s on 4 vCPUs (Intel Xeon)."]}}